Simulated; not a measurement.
{"formula": "Ca2CrN2", "space_group": "C2/m", "property": "altermagnetism and spin splitting", "method": {"name": "r²SCAN", "program": "dft", "known_error": "Its classing of a given order agreed with a second analysis for all 137 antiferromagnets in our tests, so it is as sure as the calculated order and structure."}, "notes": ["The remaining notes are on the crystal's structure and ground state.", "r²SCAN can give a metal moments that are too large, or that the real one lacks, and can choose the wrong order.", "r²SCAN puts the magnetic metals Cr, Fe and Co too low in energy beside many of their compounds, so this crystal's energy above the hull may be too high."], "caution": "The crystal's structure or ground state is in some doubt; see the notes after the results.", "structure": {"cell": {"a": 10.91, "b": 5.001, "c": 6.526, "beta": 119.14}, "sites": [["Ca", "4i", 0.0317, 0, 0.2732], ["Ca", "4i", 0.3226, 0, 0.8818], ["Cr", "4i", 0.3671, 0, 0.3704], ["N", "4i", 0.1951, 0, 0.1331], ["N", "4i", 0.4894, 0, 0.7057]], "relaxed_in": "r²SCAN", "starting_structure": "a calculated one from the Alexandria database"}, "values": {"is_altermagnet": false, "largest_spin_moment_within_a_sphere_μB": 0.85}, "ground_state": {"method": "r²SCAN", "program": "dft", "energy_above_hull_meV_per_atom": 117, "magnetic_order": "antiferromagnetic"}, "notes_on_the_results": {"notes": ["In the calculated order, spins are opposed in all of the Cr–Cr pairs at 2.55 Å. The real crystal's pattern can be another.", "It isn't an altermagnet, since an inversion takes one spin's atoms to the other's, which makes the two spins' bands the same at every k-point. None of the orders that were searched is one.", "The remaining notes are on the crystal's structure and ground state.", "The ground state's bands, in r²SCAN, touch or overlap only slightly, and that functional can close a real gap."]}}